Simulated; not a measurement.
{"formula": "C2H12F6N2Si", "space_group": "Pnnm", "property": "phonon spectrum", "method": {"name": "harmonic phonons by finite displacements in r²SCAN+rVV10", "program": "The DFT code for the forces and phonopy 4.13 for the interpolation, with our own scripts for the force constants and sums", "known_error": "In our tests of r²SCAN on insulators without moments, the highest optical frequency at Γ, without any longitudinal shift, was typically 1.3% from the measured one (91 crystals) and the entropy at 298 K 1.2% (62), with nine in ten within about 6 and 4%, but one soft polar mode was 30% too low."}, "notes": ["The force constants are from frozen waves at 8 distinct wavevectors, on a superlattice that is at least 12 Å across.", "The LO–TO splitting is from Born charges and ε∞ found by perturbation theory with r²SCAN.", "The sums over the modes are given whether or not the crystal survives to each temperature, and leave out anharmonicity and thermal expansion.", "The low modes, which move whole molecules or free atoms against one another, weren't tested against measurement.", "An instability between the calculated wavevectors could be missed, as could a weak one to a uniform strain.", "The Debye temperature is that of a Debye spectrum with the same mean frequency, and can lie far from the usual one, which rests on the sound waves.", "The dispersion's lines are in the reciprocal axes of the conventional cell, and run from Γ up to the wave that doubles the primitive cell. A point with * is interpolated, which is least sure for the lowest branches, and can make a real mode imaginary. At ζ = 0 the longitudinal modes have their shift for that direction. Only the lowest and the highest modes are listed, and … stands for the rest.", "Wavevectors q are in the reciprocal axes of the conventional cell.", "The remaining notes are on the crystal's structure and ground state.", "In a crystal of molecules, the gap in r²SCAN+rVV10 was typically 35 to 45% narrower than by G₀W₀ in our tests."], "caution": "Some of these results are doubtful; see the notes after them.", "structure": {"cell": {"a": 7.005, "b": 9.361, "c": 6.04}, "sites": [["N", "4g", 0.3409, 0.2971, 0], ["H", "4g", 0.2159, 0.2398, 0], ["H", "4g", 0.3618, 0.7321, 0], ["H", "8h", 0.0054, 0.3645, 0.3532], ["H", "8h", 0.1595, 0.8635, 0.3642], ["Si", "2a", 0, 0, 0], ["C", "4g", 0.4896, 0.7978, 0], ["F", "4g", 0.0354, 0.8206, 0], ["F", "8h", 0.1689, 0.0203, 0.1985]], "relaxed_in": "r²SCAN+rVV10", "starting_structure": "a calculated one from the Materials Project"}, "values": {"has_imaginary_modes": null, "highest_frequency_cm-1": 3371, "optical_frequencies_at_gamma_cm-1": [33, 36, 42, 56, 70, 74, 76, 84, 85, 99, 104, 116, 116, 128, 134, 136, 138, 153, 154, 154, 158, 185, 191, 191, 191, 208, 209, 211, 213, 217, 232, 242, 254, 257, 274, 277, 287, 291, 297, 361, 363, 368, 377, 391, 392, 396, 401, 411, 419, 465, 465, 466, 475, 476, 477, 478, 482, 486, 497, 646, 647, 718, 720, 723, 728, 730, 746, 929, 933, 943, 947, 954, 955, 961, 966, 1013, 1014, 1014, 1014, 1269, 1274, 1275, 1290, 1293, 1295, 1298, 1299, 1433, 1435, 1437, 1440, 1483, 1488, 1489, 1490, 1490, 1493, 1503, 1505, 1560, 1566, 1569, 1570, 1661, 1665, 1666, 1668, 1677, 1677, 1680, 1682, 3087, 3088, 3089, 3090, 3186, 3186, 3188, 3189, 3189, 3190, 3191, 3191, 3286, 3290, 3294, 3294, 3294, 3295, 3301, 3302, 3341, 3346, 3348, 3371], "frequencies_at_zone_boundary_cm-1": {"q = (1/2, 0, 0)": [27, 27, 40, 40, 56, 56, 71, 71, 76, 76, 94, 94, 101, 101, 118, 118, 130, 130, 140, 140, 149, 149, 155, 155, 184, 184, 194, 194, 206, 206, 215, 215, 235, 235, 248, 248, 256, 256, 287, 287, 294, 294, 363, 363, 372, 372, 391, 391, 399, 399, 416, 416, 469, 469, 470, 470, 479, 479, 479, 479, 492, 492, 647, 647, 723, 723, 728, 728, 751, 751, 936, 936, 940, 940, 960, 960, 962, 962, 1013, 1013, 1014, 1014, 1272, 1272, 1283, 1283, 1293, 1293, 1295, 1295, 1433, 1433, 1438, 1438, 1486, 1486, 1489, 1489, 1491, 1491, 1504, 1504, 1561, 1561, 1574, 1574, 1664, 1664, 1671, 1671, 1673, 1673, 1678, 1678, 3088, 3088, 3089, 3089, 3186, 3186, 3188, 3188, 3190, 3190, 3191, 3191, 3288, 3288, 3294, 3294, 3295, 3295, 3301, 3301, 3347, 3347, 3367, 3367], "q = (1/2, 1/2, 0)": [27, 27, 42, 42, 42, 42, 73, 73, 90, 90, 93, 93, 109, 109, 110, 110, 127, 127, 142, 142, 146, 146, 158, 158, 174, 174, 199, 199, 213, 213, 216, 216, 228, 228, 252, 252, 257, 257, 280, 280, 293, 293, 366, 366, 369, 369, 391, 391, 399, 399, 419, 419, 467, 467, 471, 471, 478, 478, 479, 479, 492, 492, 647, 647, 716, 716, 723, 723, 761, 761, 936, 936, 941, 941, 960, 960, 962, 962, 1014, 1014, 1014, 1014, 1274, 1274, 1280, 1280, 1293, 1293, 1294, 1294, 1435, 1435, 1437, 1437, 1486, 1486, 1490, 1490, 1490, 1490, 1504, 1504, 1561, 1561, 1575, 1575, 1664, 1664, 1671, 1671, 1673, 1673, 1677, 1677, 3088, 3088, 3090, 3090, 3186, 3186, 3188, 3188, 3190, 3190, 3191, 3191, 3291, 3291, 3294, 3294, 3295, 3295, 3301, 3301, 3348, 3348, 3365, 3365], "q = (0, 1/2, 0)": [27, 27, 35, 35, 37, 37, 65, 65, 77, 77, 82, 82, 105, 105, 111, 111, 127, 127, 138, 138, 149, 149, 164, 164, 175, 175, 199, 199, 214, 214, 214, 214, 220, 220, 252, 252, 278, 278, 283, 283, 294, 294, 366, 366, 369, 369, 392, 392, 399, 399, 415, 415, 466, 466, 471, 471, 477, 477, 480, 480, 497, 497, 647, 647, 724, 724, 724, 724, 756, 756, 931, 931, 946, 946, 954, 954, 967, 967, 1013, 1013, 1014, 1014, 1271, 1271, 1284, 1284, 1294, 1294, 1298, 1298, 1436, 1436, 1437, 1437, 1487, 1487, 1488, 1488, 1491, 1491, 1505, 1505, 1564, 1564, 1570, 1570, 1665, 1665, 1668, 1668, 1678, 1678, 1680, 1680, 3087, 3087, 3090, 3090, 3186, 3186, 3188, 3188, 3190, 3190, 3191, 3191, 3291, 3291, 3294, 3294, 3299, 3299, 3301, 3301, 3343, 3343, 3370, 3370], "q = (0, 1/2, 1/2)": [32, 32, 38, 38, 43, 43, 78, 78, 85, 85, 87, 87, 106, 106, 114, 114, 135, 135, 137, 137, 148, 148, 155, 155, 184, 184, 197, 197, 213, 213, 215, 215, 225, 225, 253, 253, 255, 255, 278, 278, 300, 300, 366, 366, 371, 371, 397, 397, 406, 406, 416, 416, 465, 465, 474, 474, 480, 480, 483, 483, 485, 485, 647, 647, 713, 713, 721, 721, 758, 758, 940, 940, 954, 954, 955, 955, 962, 962, 1013, 1013, 1013, 1013, 1274, 1274, 1284, 1284, 1296, 1296, 1298, 1298, 1435, 1435, 1435, 1435, 1484, 1484, 1492, 1492, 1493, 1493, 1504, 1504, 1561, 1561, 1561, 1561, 1658, 1658, 1669, 1669, 1675, 1675, 1677, 1677, 3088, 3088, 3090, 3090, 3187, 3187, 3188, 3188, 3190, 3190, 3191, 3191, 3287, 3287, 3288, 3288, 3299, 3299, 3317, 3317, 3347, 3347, 3360, 3360], "q = (0, 0, 1/2)": [34, 34, 44, 44, 55, 55, 73, 73, 78, 78, 82, 82, 109, 109, 112, 112, 132, 132, 133, 133, 154, 154, 158, 158, 185, 185, 204, 204, 205, 205, 212, 212, 237, 237, 239, 239, 259, 259, 280, 280, 303, 303, 365, 365, 372, 372, 399, 399, 404, 404, 413, 413, 465, 465, 475, 475, 481, 481, 481, 481, 486, 486, 647, 647, 714, 714, 725, 725, 758, 758, 943, 943, 949, 949, 958, 958, 960, 960, 1013, 1013, 1013, 1013, 1274, 1274, 1283, 1283, 1296, 1296, 1297, 1297, 1433, 1433, 1436, 1436, 1484, 1484, 1492, 1492, 1494, 1494, 1504, 1504, 1560, 1560, 1561, 1561, 1659, 1659, 1670, 1670, 1673, 1673, 1678, 1678, 3088, 3088, 3090, 3090, 3186, 3186, 3189, 3189, 3190, 3190, 3191, 3191, 3287, 3287, 3288, 3288, 3299, 3299, 3319, 3319, 3346, 3346, 3360, 3360], "q = (1/2, 1/2, 1/2)": [46, 46, 52, 52, 64, 64, 71, 71, 92, 92, 94, 94, 105, 105, 114, 114, 132, 132, 136, 136, 146, 146, 151, 151, 180, 180, 202, 202, 214, 214, 217, 217, 233, 233, 238, 238, 257, 257, 277, 277, 301, 301, 367, 367, 369, 369, 398, 398, 404, 404, 413, 413, 468, 468, 473, 473, 481, 481, 484, 484, 489, 489, 647, 647, 722, 722, 726, 726, 745, 745, 940, 940, 952, 952, 960, 960, 962, 962, 1012, 1012, 1013, 1013, 1274, 1274, 1282, 1282, 1293, 1293, 1294, 1294, 1434, 1434, 1435, 1435, 1483, 1483, 1492, 1492, 1494, 1494, 1504, 1504, 1558, 1558, 1564, 1564, 1657, 1657, 1671, 1671, 1675, 1675, 1679, 1679, 3088, 3088, 3090, 3090, 3187, 3187, 3188, 3188, 3190, 3190, 3191, 3191, 3287, 3287, 3288, 3288, 3303, 3303, 3312, 3312, 3347, 3347, 3361, 3361], "q = (1/2, 0, 1/2)": [48, 48, 50, 50, 53, 53, 77, 77, 89, 89, 97, 97, 105, 105, 111, 111, 132, 132, 140, 140, 140, 140, 154, 154, 182, 182, 205, 205, 208, 208, 222, 222, 224, 224, 246, 246, 255, 255, 277, 277, 299, 299, 366, 366, 370, 370, 397, 397, 405, 405, 414, 414, 466, 466, 474, 474, 479, 479, 488, 488, 488, 488, 647, 647, 718, 718, 723, 723, 753, 753, 940, 940, 951, 951, 960, 960, 962, 962, 1012, 1012, 1013, 1013, 1274, 1274, 1282, 1282, 1293, 1293, 1293, 1293, 1432, 1432, 1437, 1437, 1483, 1483, 1491, 1491, 1495, 1495, 1505, 1505, 1558, 1558, 1564, 1564, 1657, 1657, 1671, 1671, 1676, 1676, 1678, 1678, 3088, 3088, 3090, 3090, 3186, 3186, 3189, 3189, 3190, 3190, 3191, 3191, 3287, 3287, 3288, 3288, 3302, 3302, 3312, 3312, 3350, 3350, 3359, 3359]}, "dispersion_cm-1": {"(ζ, 0, 0)": {"ζ = 0": [0, 0, 0, 33, 36, 42, 56, 70, 74, 76, 84, 89, 99, 104, 116, 117, 128, "…", 3302, 3341, 3348, 3365, 3371], "ζ = 1/4*": [14, 28, 36, 38, 39, 47, 70, 72, 74, 78, 85, 91, 99, 103, 117, "…", 3301, 3343, 3348, 3365, 3369], "ζ = 1/2": [27, 27, 40, 40, 56, 56, 71, 71, 76, 76, 94, 94, 101, 101, 118, 118, 130, 130, 140, 140, 149, 149, 155, 155, 184, 184, 194, 194, 206, 206, "…", 3294, 3294, 3295, 3295, 3301, 3301, 3347, 3347, 3367, 3367]}, "(0, ζ, 0)": {"ζ = 0": [0, 0, 0, 33, 36, 42, 56, 70, 74, 76, 84, 85, 99, 104, 116, 117, 134, "…", 3302, 3341, 3346, 3368, 3371], "ζ = 1/4*": [14, 19, 35, 35, 35, 39, 49, 72, 77, 78, 82, 84, 101, 105, 114, 114, "…", 3302, 3341, 3345, 3369, 3371], "ζ = 1/2": [27, 27, 35, 35, 37, 37, 65, 65, 77, 77, 82, 82, 105, 105, 111, 111, 127, 127, 137, 137, 149, 149, 164, 164, 175, 175, 199, 199, 214, 214, "…", 3294, 3294, 3299, 3299, 3301, 3301, 3343, 3343, 3370, 3370]}, "(0, 0, ζ)": {"ζ = 0": [0, 0, 0, 33, 36, 42, 56, 70, 74, 76, 84, 85, 99, 104, 116, 124, 128, "…", 3336, 3341, 3346, 3348, 3371], "ζ = 1/4*": [15, 23, 39, 41, 45, 50, 62, 75, 75, 78, 79, 84, 104, 106, 113, "…", 3329, 3346, 3347, 3350, 3368], "ζ = 1/2": [34, 34, 44, 44, 55, 55, 73, 73, 78, 78, 83, 83, 109, 109, 112, 112, 132, 132, 133, 133, 154, 154, 158, 158, 185, 185, 204, 204, 205, 205, "…", 3288, 3288, 3299, 3299, 3319, 3319, 3346, 3346, 3360, 3360]}}, "density_of_states": {"bin_width_cm-1": 200, "percent_of_modes": [19, 16, 10, 6, 6, 3, 6, 12, 6, 0, 0, 0, 0, 0, 0, 9, 9]}, "mean_frequency_cm-1": 1144, "mean_frequency_by_element_cm-1": {"N": 705, "H": 1741, "Si": 556, "C": 711, "F": 338}, "debye_temperature_of_the_mean_frequency_K": 2194, "widest_gap_cm-1": 1404, "branch_groups": [{"branches": 24, "range_cm-1": [0, 166], "kinetic_energy_percent": {"F": 41, "C": 28, "H": 14, "N": 11}}, {"branches": 18, "range_cm-1": [174, 305], "kinetic_energy_percent": {"F": 38, "H": 33, "N": 27}}, {"branches": 4, "range_cm-1": [361, 381], "kinetic_energy_percent": {"H": 84, "F": 14}}, {"branches": 6, "range_cm-1": [391, 419], "kinetic_energy_percent": {"F": 92}}, {"branches": 10, "range_cm-1": [465, 500], "kinetic_energy_percent": {"F": 89}}, {"branches": 2, "range_cm-1": [646, 647], "kinetic_energy_percent": {"F": 100}}, {"branches": 6, "range_cm-1": [713, 768], "kinetic_energy_percent": {"Si": 61, "F": 36}}, {"branches": 8, "range_cm-1": [929, 971], "kinetic_energy_percent": {"H": 95}}, {"branches": 4, "range_cm-1": [1012, 1015], "kinetic_energy_percent": {"C": 46, "N": 39, "H": 14}}, {"branches": 8, "range_cm-1": [1269, 1299], "kinetic_energy_percent": {"H": 70, "C": 17, "N": 13}}, {"branches": 4, "range_cm-1": [1432, 1440], "kinetic_energy_percent": {"H": 86, "C": 14}}, {"branches": 6, "range_cm-1": [1482, 1495], "kinetic_energy_percent": {"H": 97}}, {"branches": 2, "range_cm-1": [1503, 1505], "kinetic_energy_percent": {"H": 97}}, {"branches": 4, "range_cm-1": [1558, 1576], "kinetic_energy_percent": {"H": 86, "N": 14}}, {"branches": 8, "range_cm-1": [1657, 1683], "kinetic_energy_percent": {"H": 97}}, {"branches": 4, "range_cm-1": [3087, 3090], "kinetic_energy_percent": {"H": 98}}, {"branches": 8, "range_cm-1": [3186, 3191], "kinetic_energy_percent": {"H": 90}}, {"branches": 12, "range_cm-1": [3285, 3371], "kinetic_energy_percent": {"H": 93}}], "zero_point_energy_meV_per_atom": 212.7, "vibrational_free_energy_meV_per_atom": {"50 K": 212, "100 K": 211, "200 K": 204, "298 K": 192, "600 K": 136, "1000 K": 23}, "vibrational_entropy_J_per_K_mol_atoms": {"50 K": 1.7, "100 K": 4.4, "200 K": 9.3, "298 K": 13.2, "600 K": 22.5, "1000 K": 31.4}, "isochoric_heat_capacity_J_per_K_mol_atoms": {"50 K": 2.6, "100 K": 5.3, "200 K": 8.8, "298 K": 11.0, "600 K": 15.7, "1000 K": 19.1}, "isochoric_specific_heat_at_298_K_J_per_g_K": 1.23, "mean_on_site_force_constant_N_per_m": {"N": 1000, "H": 252, "Si": 636, "C": 876, "F": 175}, "rms_displacement_along_one_axis_at_298_K_Å": null, "rms_displacement_along_one_axis_at_0_K_Å": null, "rms_displacement_by_axis_at_298_K_Å": null}, "ground_state": {"method": "r²SCAN+rVV10", "program": "dft", "energy_above_hull_meV_per_atom": 49, "magnetic_order": "none"}, "notes_on_the_results": {"notes": ["The optical frequencies at Γ are without the shift of the longitudinal modes, which takes none above the highest.", "The zone's boundary is listed only where a wave doubles the cell. The softest mode there has 57% of its kinetic energy on F, 14% on Si, 12% on N and 11% on C, and moves the atoms mostly along c.", "A mode at Γ or on the zone's boundary is too soft, beside the calculation's noise, to be sure of its frequency or that it's real, so the displacements are unsettled and may be far off, and the sums at 50 to 200 K are less sure than the rest."]}, "run_times": {"this_property": ["r²SCAN+rVV10 single point, 178 runs: from 5 s (46 atoms, 32 k-points) to 48 s (92 atoms, 16 k-points) on 16 vCPUs, summing to 59 min.", "r²SCAN DFPT permittivity and Born charges with their ground state (46 atoms, 24 k-points, further k-points of its own for the field's response): 28 s on 16 vCPUs (Intel Xeon).", "phonopy, phonon spectrum and thermal properties from given force constants (46 atoms): 11 s on 4 vCPUs (AMD EPYC).", "phonopy, phonon density of states from given force constants (46 atoms): 4 s on 4 vCPUs (AMD EPYC).", "phonopy, phonon dispersion from given force constants (46 atoms): 3 s on 4 vCPUs (AMD EPYC).", "Together these used 16 vCPU-hours."]}}